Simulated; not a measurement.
{"formula": "LiBaCuAs2", "space_group": "I-4m2", "property": "optical response and colour of a metal", "method": {"name": "r²SCAN", "program": "dft", "known_error": "In our tests on 21 metals, its reflectance near 633 nm missed the measured one by 4 percentage points in the median, but by 19 to 28 in copper, TiN and AuAl₂, and in an earlier test by 38 in VN."}, "notes": ["The spectrum is that of independent particles, without local fields or spin–orbit coupling. The free electrons' damping isn't calculated, but taken as 0.1 eV. The transitions between bands are smeared by 0.1 eV, and their lifetimes, which would smooth peaks and dips, are left out.", "A reflectance is a flat surface's at normal incidence, and the colour is that of its mirror reflection in daylight. They and ε are means over polarisations. The film is free-standing and has that mean ε, and the sunlight is AM1.5G. The sphere is far smaller than the wavelength, and a value for a range is a mean over photon energy.", "r²SCAN puts the filled d bands of Cu too high, so any transitions from them begin too low, in a true metal by some tenths of an eV."], "caution": "Some of these results are doubtful; see the notes after them.", "values": {"unscreened_plasma_energy_of_free_electrons_eV": null, "polarisation_of_plasmon_and_onset": "none, as they are those of the mean ε", "lowest_plasmon_eV": null, "interband_onset_eV": null, "reflectance_percent": {"450 nm": 41, "550 nm": 41, "633 nm": 42, "650 nm": 42}, "permittivity_at_633_nm": {"ε1": 9.1, "ε2": 12}, "interband_ε2": {"0.5 eV": 8.2, "0.75 eV": 9.2, "1 eV": 9.0, "1.25 eV": 8.6, "1.5 eV": 9.6, "2 eV": 12, "3 eV": 9.6, "5 eV": 8.7}, "colour_CIELAB": {"L*": 70, "a*": 1, "b*": 0, "C*": 1}, "sunlight_absorbed_by_an_opaque_piece_percent": 61, "daylight_through_a_10_nm_film_percent": 35, "width_of_hyperbolic_range_eV": 0.0, "absorption_of_a_small_sphere_in_water_um2_per_um3": {"400 to 700 nm": 12, "700 to 1350 nm": 3.1}, "mean_interband_ε2_from_800_to_2500_nm": 8.9}, "structure": {"cell": {"a": 4.463, "c": 10.361}, "sites": [["Li", "2a", 0, 0, 0], ["Ba", "2c", 0, 0.5, 0.25], ["Cu", "2b", 0, 0, 0.5], ["As", "4f", 0, 0.5, 0.6241]], "relaxed_in": "r²SCAN", "starting_structure": "a calculated one from the Alexandria database"}, "ground_state": {"method": "r²SCAN", "program": "dft", "energy_above_hull_meV_per_atom": 6, "magnetic_order": "none"}, "notes_on_the_results": {"notes": ["In this method it is a semimetal, whose few free carriers depend on how the Fermi level is smeared. Their plasma energy comes out about 1.3 eV (1.2 across c and 1.5 along c), which is too rough to count as a value, and the plasmon gets none either.", "Up to 8 eV, the mean ε₂ of the transitions between bands has local peaks of 13 at 1.8 eV, 14 at 2.6 eV and 11 at 4.6 eV. It is already over 1 at 0.3 eV, the lowest energy that is looked at, so no onset is given.", "At 633 nm, by axis, ε is 13 + 7.4i across c and 0.94 + 22i along c. Depending on the polarisation, it reflects 36% across c and 54% along c, a contrast of 18 points.", "The absorption of a small sphere of it in water has no strong, clear peak between 0.5 and 5 eV, but rises to 49 μm² per μm³ by 5 eV. The sphere's plasmon needs ε₁ near −3.5 and a small ε₂.", "From 4.68 eV to 5.68 eV, ε₁ is negative for one polarisation and positive for another, and that is the widest of several such stretches. But to count as hyperbolic it has to be larger in size than ε₂ in both, and no such range is 0.05 eV wide. Within that stretch it comes nearest at 4.82 eV, where ε is 2.1 + 8.6i across c and −3.1 + 13i along c."]}, "run_times": {"this_property": ["r²SCAN single point with independent-particle optics (5 atoms, 600 k-points, 68 bands, k·p interpolation between the k-points): 27 s on 4 vCPUs (AMD EPYC)."]}}